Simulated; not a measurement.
{"formula": "NiInSn3", "space_group": "C2/m", "property": "plasma frequency and Fermi velocity", "method": {"name": "r²SCAN", "program": "The DFT code and BoltzTraP2 26.3.1", "known_error": "In our tests on 28 metals, its plasma frequencies missed the measured ones by 13% in the median and were mostly too high, most of all in the magnets Fe and FeSn, at 1.7 and 2.6 times the measured."}, "notes": ["BoltzTraP2 interpolated the bands from 15620 irreducible k-points. The sums over the Fermi surface are at 300 K, without spin–orbit coupling. The plasma frequency is Drude's, unscreened. All electrons are taken to have one mean free path λ, which isn't calculated. Correlations that make electrons heavier are left out.", "The remaining notes are on the crystal's structure and ground state.", "r²SCAN puts grey tin, the reference for Sn, about 0.1 eV per atom too far below white tin, the metal (against the real difference in Mehl et al., arXiv:2010.07168). So a metal's formation energy can be about 0.1 eV too high for each Sn atom, as our fit to measured intermetallics also finds, with a wide scatter. That changes its energy above the hull only where elemental Sn is a competing phase."], "structure": {"cell": {"a": 10.623, "b": 8.33, "c": 6.525, "beta": 127.7}, "sites": [["Ni", "4i", 0.2426, 0, 0.3742], ["In", "4i", 0.452, 0, 0.2352], ["Sn", "4i", 0.0577, 0, 0.8341], ["Sn", "8j", 0.2379, 0.3014, 0.2667]], "relaxed_in": "r²SCAN", "starting_structure": "a calculated one from the Alexandria database"}, "values": {"plasma_frequency_eV": 4.05, "rms_fermi_velocity_1e5_m_per_s": 6.64, "resistivity_times_mean_free_path_1e-16_ohm_m2": 21.4, "lowest_plasma_frequency_eV": 3.7, "highest_plasma_frequency_eV": 4.42, "resistivity_times_mean_free_path_along_best_axis_1e-16_ohm_m2": 18.8, "resistivity_times_mean_free_path_along_worst_axis_1e-16_ohm_m2": 23.7}, "ground_state": {"method": "r²SCAN", "program": "dft", "energy_above_hull_meV_per_atom": 138, "magnetic_order": "none"}, "notes_on_the_results": {"notes": ["The plasma frequency is 4.42 eV at 17° from the normal to the bc plane, 3.99 along b and 3.70 at 17° from c, with a root mean square of 4.05. On their own k-mesh, these sums have 0.32 states per eV and atom at the Fermi level.", "The resistivity times λ is 18.8 × 10⁻¹⁶ Ω m² at 19° from a, 22.5 along b and 23.7 at 19° from the normal to the ab plane, with a harmonic mean of 21.4."]}, "run_times": {"this_property": ["r²SCAN single point with band energies, 23 runs (10 atoms, 192 k-points): from 12 s (bands at 93 k-points) to 1.9 min (bands at 1,326 k-points) on 16 vCPUs (Intel Xeon), summing to 22 min.", "BoltzTraP2, band interpolation and Boltzmann transport, 4 runs (10 atoms): from 9 s (7 bands, 282 irreducible k-points) to 22 s (7 bands, 1,910 irreducible k-points) on 4 vCPUs (Intel Xeon), summing to 54 s.", "BoltzTraP2, band interpolation and Boltzmann transport, 2 runs (10 atoms, 7 bands): 88 s (5,306 irreducible k-points) and 13 min (15,620 irreducible k-points) on 32 vCPUs (AMD EPYC).", "Together these used 14 vCPU-hours."]}}